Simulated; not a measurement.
{"formula": "Zr3Ni8Pt", "space_group": "R3m", "property": "Bader charges", "method": {"name": "r²SCAN, with Bader's analysis of the density", "program": "our DFT code", "known_error": "In our tests on over 100 crystals, our DFT code's and VASP's mean charges of an element differed by 0.01 e in the median, and by about 0.3 e at most, in perchlorates, where our DFT code's match a calculation with all the electrons."}, "notes": ["Sites are numbered by element in the order of the structure's list, and are given only where an element's atoms differ by 0.05 e or more.", "A Bader charge is not an oxidation state: in a salt it's usually smaller, and in an alloy it also counts how the atoms share the space.", "Our own script averages the atoms' charges, and gives any maximum of the density on a bond between two like atoms of a non-metal or metalloid to those atoms.", "Electrons between the atoms, as in an electride, count as an atom's unless the density has a maximum there.", "The values leave out spin–orbit coupling."], "structure": {"cell": {"a": 4.812, "c": 23.765}, "sites": [["Zr", "3a", 0, 0, 0], ["Zr", "3a", 0, 0, 0.129], ["Zr", "3a", 0, 0, 0.5191], ["Ni", "3a", 0, 0, 0.3208], ["Ni", "3a", 0, 0, 0.8205], ["Ni", "9b", 0.1664, 0.8336, 0.4048], ["Ni", "9b", 0.169, 0.831, 0.903], ["Pt", "3a", 0, 0, 0.6373]], "relaxed_in": "r²SCAN", "starting_structure": "a calculated one from the Alexandria database"}, "values": {"mean_charges_e": {"Zr": 1.6, "Ni": -0.47, "Pt": -1.03}, "charges_of_unlike_sites_e": {"Zr1": 1.7, "Zr2": 1.51, "Zr3": 1.59, "Ni1": -0.25, "Ni2": -0.62, "Ni3": -0.52, "Ni4": -0.44}, "mean_basin_volumes_Å3": {"Zr": 13.0, "Ni": 12.5, "Pt": 19.6}}, "ground_state": {"method": "r²SCAN", "program": "our DFT code", "energy_above_hull_meV_per_atom": 29, "magnetic_order": "none"}, "run_times": {"this_property": ["Our DFT code, r²SCAN single point with Bader charges (12 atoms, 500 k-points): 96 s on 4 vCPUs (Intel Xeon)."]}}